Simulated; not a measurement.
{"property": "capture of carriers at a defect's level", "host": "SiGe, ordered as zinc blende (the real alloy is random)", "formula": "SiGe", "space_group": "F-43m", "defect": "Fe on a site of Si", "symbol": "Fe_Si", "level": "(0/-1)", "series": ["Capture at the levels of Fe_Si in SiGe, ordered as zinc blende (the real alloy is random)", "Capture at the (0/-1) level of Fe_Si in SiGe, ordered as zinc blende (the real alloy is random), alone and with a neighbouring defect", "Capture at the (0/-1) level of defects on a site of Si in SiGe, ordered as zinc blende (the real alloy is random)", "Capture at the (0/-1) level of Fe on a group-IV site, in several hosts"], "method": "Every value is calculated by DFT, and not measured, in our plane-wave PAW DFT code. Each is under its method's name: the screened hybrid HSE06; DD-r²SCAN, which is r²SCAN with a share of 1/ε∞ = 0.081 of unscreened exact exchange; the middle-range hybrid HISS; or plain r²SCAN, whose gap is too narrow. The cell has 216 sites, on r²SCAN's lattice, with a shifted 2×2×2 k-mesh and smooth cutoffs centred on 390 eV (HSE06 and HISS) and 510 eV (DD-r²SCAN and r²SCAN). The defect's runs and the band edges take large frozen cores for Ge. Each charge's start came from a search of many sites, shapes and spins in r²SCAN and HSE06. HSE06 relaxed those starts. To find two states that a downhill path joins, one charge's structure is then given the other charge and relaxed. Each method relaxed both states at those spins, and followed each along the line through the minima, with closed shells kept unpolarised. Lower electronic states were searched for at both minima's structures, and not at the other points. The points take a looser SCF tolerance than the default, which moved a test's energy by under 0.2 meV. Where the carrier leaves its orbital on the defect, the difference of the two curves is extended as a straight line. Levels have Kumagai and Oba's correction (Phys. Rev. B 89, 195205), and count from that method's own band edges. Cross-sections follow Alkauskas, Yan and Van de Walle (Phys. Rev. B 90, 075202), on each method's anharmonic curves. All take HSE06's electron–phonon coupling with the bands within 26 meV of the edge, uncorrected for the cell's charge, and a point charge's Sommerfeld factor at HSE06's harmonic mean mass. That analysis is by our own code. There is no spin–orbit coupling, dispersion term, vibrational entropy or narrowing of the gap by vibrations.", "lab_check": {"result": "This kind missed most of the marks that were set before it was compared with measurements. Only its levels passed. The figures are HSE06's, mostly for Si, Ge and GaN, and no gate oxide or silicon nitride was checked.", "levels": "Passed in HSE06 and DD-r²SCAN, and missed in the other two. 55 of 57 were found, and missed by 0.13 eV on average (10% of the gap), and by up to 0.67. DD-r²SCAN's missed by 0.13, HISS's by 0.18 and r²SCAN's by 0.28. Differences within a host missed by 0.14 eV, which is 90% of their mean size, though those over 0.2 eV had the right sign in 93% of pairs. The only three in oxides (Ga₂O₃ and ZnO) were all about 0.4 eV too shallow (34 to 71% of their depth). HSE06's gaps of GaN and AlN are 8% too narrow, and the other hybrids' 5 to 16% too wide. Oxides' gaps may be further off.", "relaxation_energies": "Missed. 20 were too large by 0.17 eV on average (53% of the measured mean), as an offset and not a factor, and the other hybrids' were larger still. In GaN about 0.07 eV of that comes from how the measured ones are defined. Changes within a host were good to 28%, and those over 0.1 eV had the right sign in 96% of pairs. Ten phonon energies were 37% too low, largely as they leave out the ions beyond the cell.", "light": "Missed. All 16 energies were too low, by 0.45 eV on average (17%; DD-r²SCAN's missed by 12% and HISS's by 11%) and by up to 1.3 in ZnO, though changes over 0.2 eV within a host all had the right sign. Ten widths in GaN were within 11% on average, but their order was unreliable.", "cross_sections": "Missed badly. 30 of 44 got a value. The 16 that release under three times their relaxation energy were off by a median factor of 10, and by up to 10⁵. The other 14 were off by a median factor of about 6,000, and by up to 10¹⁰ or more, nearly all too low, as were all 7 at attractive centres.", "barriers": "Missed. The cross-sections' own had a value for only 11, which missed by 0.02 eV on average, or as much as their size. Of the 16 classical barriers on the curves, 8 were under 0.1 eV, and the rest were 0.12 to 2.3 eV. So a high barrier or a small cross-section here doesn't show that the real capture is slow."}, "known_error": "A random sample, of 69 levels of 25 defects, was repeated in HSE06 in a cell about twice as large, at one k-point. In gaps over 2 eV the levels moved by 0.3% of the gap on average, the relaxation energies by 1.5% of their mean and the barriers by 5% of theirs. In narrower gaps those were 1.3%, 7% and 27%, the last mostly in a few cases. Cross-sections typically moved under twofold, but at worst by over 10⁵ (in Ge). By the later, fuller set of those repeats, about one in nine distances between the minima, and one in seven Huang–Rhys factors, moved by 10% or more. Searching 26 crossings in all coordinates changed their barriers by about 20% of their mean, and lowered 5 by over 0.1 eV. In a small cell, VASP's HSE06 repeated 172 sums of the two relaxation energies to 0.3% of their mean in the wider gaps, and to 0.5% in the narrower. In one more it ended in another electronic state, and was 55% higher. A barrier that rests on an extended curve is rough. Searching 47 defects again, with three times the random moves, found a state that was over 0.1 eV lower at 5 of their 154 stable charges (3%), all in oxides.", "definitions": "Q is the mass-weighted distance along the straight line from the higher charge's minimum (x = 0) to the lower's (x = 1). A charge's relaxation energy is its energy at the other's structure above its own minimum. Its phonon energy is from the cell's curvature along Q about that minimum, and its Huang–Rhys factor counts the phonons in its relaxation. A barrier on the curves is the least classical energy at which the two states meet, with the carrier at its band's edge. Tunnelling or a crossing off the line can make a real activation energy far lower, and a repulsive centre's field adds to it. Marcus's is (released − λ)²/4λ, for the mean relaxation energy λ, where the two are within twofold. A capture is inverted if it releases more than the final charge's relaxation energy. Light's energies are vertical ones, between the level and that band's edge. They're given where they lie in the gap and both charges keep the carrier on the defect, and don't show that it glows. A width is at half height, for a Gaussian. It takes one vibration along the line for all those in the cell, and so is narrower than they would give wherever soft and stiff ones both take part. A cross-section is for direct capture by many phonons alone, into one final structure, and is the coefficient over √(3kT/m), with the density-of-states mass. It leaves out capture through excited or hydrogen-like states, other vibrations, Auger capture and light, so a real one can be far larger. The carrier is taken to be in its band, though many oxides trap holes by themselves. A host's atom between the sites, with an empty site beside it, has sometimes just swung aside by about 1 Å, with its bonds whole. A small v is a vacancy.", "notes_with_values_in_HSE06_unless_they_name_another_method": ["Some of these results are doubtful; see the notes after them."], "band_gap_eV": {"HSE06": 1.09, "DD-r²SCAN": 1.1, "HISS": 1.35, "r²SCAN": 0.77}, "level_above_valence_band_eV": {"HSE06": 0.19, "DD-r²SCAN": 0.23, "HISS": 0.24, "r²SCAN": 0.18}, "distance_between_the_minima_u½Å": {"HSE06": 1.25, "DD-r²SCAN": 1.08, "HISS": 1.34, "r²SCAN": 0.8}, "longest_move_of_an_atom_Å": {"HSE06": 0.06, "DD-r²SCAN": 0.05, "HISS": 0.07, "r²SCAN": 0.03}, "states": [{"charge": 0, "net_spin_μB": 4, "structure_in_HSE06": "One Fe lies on a 4-fold site of Si, with 4 Ge at 2.42 to 2.45 Å.", "relaxation_is_a_rough_one_from_an_extended_curve_in": "r²SCAN", "relaxation_energy_eV": {"HSE06": 0.04, "DD-r²SCAN": 0.03, "HISS": 0.05, "r²SCAN": 0.02}, "phonon_energy_meV": {"HSE06": 15, "DD-r²SCAN": 16, "HISS": 16, "r²SCAN": 18}, "Huang_Rhys_factor": {"HSE06": 2.6, "DD-r²SCAN": 2.1, "HISS": 3.3, "r²SCAN": 1.3}}, {"charge": -1, "net_spin_μB": 5, "structure_in_HSE06": "One Fe lies on a 4-fold site of Si, with 4 Ge at 2.43 Å.", "relaxation_energy_eV": {"HSE06": 0.05, "DD-r²SCAN": 0.04, "HISS": 0.06, "r²SCAN": 0.03}, "phonon_energy_meV": {"HSE06": 17, "DD-r²SCAN": 18, "HISS": 17, "r²SCAN": 19}, "Huang_Rhys_factor": {"HSE06": 3.1, "DD-r²SCAN": 2.5, "HISS": 3.5, "r²SCAN": 1.5}}], "electron_capture": {"reaction": "Fe_Si(0) + e⁻ → Fe_Si(-1)", "centre": "neutral", "energy_released_eV": {"HSE06": 0.9, "DD-r²SCAN": 0.87, "HISS": 1.11, "r²SCAN": 0.59}, "barrier_rests_on_an_extended_curve_in": "HSE06, DD-r²SCAN and r²SCAN", "barrier_on_the_curves_eV": {"HSE06": 1.94, "DD-r²SCAN": 2.17, "HISS": "over 2.5", "r²SCAN": 1.61}, "Marcus's_barrier_eV": {"HSE06": "over 2.5", "DD-r²SCAN": "over 2.5", "HISS": "over 2.5", "r²SCAN": "over 2.5"}, "emitted_light_eV": {"HSE06": 0.85, "DD-r²SCAN": 0.82, "HISS": 1.05, "r²SCAN": 0.56}, "its_width_at_0_K_eV": {"HSE06": 0.08, "DD-r²SCAN": 0.07, "HISS": 0.08, "r²SCAN": 0.06}, "absorbed_light_that_frees_the_carrier_eV": {"HSE06": 0.94, "DD-r²SCAN": 0.9, "HISS": 1.16}, "doubts_on_the_cross_section": "In HSE06 the capture releases over three times its relaxation energy, where one vibration gives far too little, and other routes usually take over. The coupling is that of one of several orbitals of nearly the same energy, so the carrier's own may differ.", "direct_multiphonon_cross_section_at_300_K_cm²": {"HSE06": "under 1e-24", "DD-r²SCAN": "under 1e-24", "HISS": "under 1e-24", "r²SCAN": "under 1e-24"}, "in_HSE06": {"coupling_eV_per_u½Å": 0.0018, "coupling_taken_at": "Fe_Si(-1)", "Sommerfeld_factor_at_300_K": 1.0}}, "hole_capture": {"reaction": "Fe_Si(-1) + h⁺ → Fe_Si(0)", "centre": "attractive", "energy_released_eV": {"HSE06": 0.19, "DD-r²SCAN": 0.23, "HISS": 0.24, "r²SCAN": 0.18}, "barrier_rests_on_an_extended_curve_in": "HSE06, DD-r²SCAN, HISS and r²SCAN", "barrier_on_the_curves_eV": {"HSE06": 0.24, "DD-r²SCAN": 0.39, "HISS": 0.24, "r²SCAN": "0.3 to 0.9, by where the extension begins"}, "Marcus's_barrier_eV": {"HSE06": 0.12, "DD-r²SCAN": 0.23, "HISS": 0.15, "r²SCAN": 0.24}, "emitted_light_eV": {"HSE06": 0.16, "DD-r²SCAN": 0.2, "HISS": 0.19}, "its_width_at_0_K_eV": {"HSE06": 0.05, "DD-r²SCAN": 0.05, "HISS": 0.06}, "absorbed_light_that_frees_the_carrier_eV": {"HSE06": 0.25, "DD-r²SCAN": 0.27, "HISS": 0.3, "r²SCAN": 0.21}, "no_cross_section": "No usable electron–phonon coupling was obtained."}, "agreement_between_methods": {"the_level_lies": {"in the gap's lower half": "HSE06, DD-r²SCAN, HISS and r²SCAN"}, "the_lower_barrier_on_the_curves_is": {"the hole's": "HSE06, DD-r²SCAN and HISS"}, "the_electron's_capture_is": {"inverted": "HSE06, DD-r²SCAN, HISS and r²SCAN"}, "the_hole's_capture_is": {"inverted": "HSE06, DD-r²SCAN, HISS and r²SCAN"}, "range_of_λ_among_the_hybrids_as_percent_of_its_mean": 38}, "atoms_in_HSE06": {"orbital_that_takes_the_carrier": "By Löwdin's projections at x = 0.5 and one k-point, which can make like atoms differ, it has 22% on Ge4 (mostly p), and 23% on the half of the atoms that is furthest from the defect.", "bonds_and_near_distances_that_change_most_Å_from_0_to_-1": ["Ge3–Si1 2.416 → 2.387", "Ge4–Si2 2.416 → 2.387", "Ge3–Fe1 2.455 → 2.427", "Ge4–Fe1 2.455 → 2.427", "Si2–Ge6 2.420 → 2.395", "Ge5–Si1 2.420 → 2.395"], "columns": "atom | place at x = 0, in Å from the defect's middle | move to x = 1, in Å | moments at x = 0 and 1, in μB", "nearest_atoms": ["Fe1 | 0.00 0.00 0.00 | 0.00 0.02 0.00 | 3.61 3.77", "Ge1 | 1.41 -1.38 1.41 | 0.00 0.00 -0.01 | 0.11 0.12", "Ge2 | -1.41 -1.38 -1.41 | 0.00 0.00 0.01 | 0.11 0.12", "Ge3 | -1.38 1.48 1.39 | -0.02 -0.06 0.01 | 0.01 0.12", "Ge4 | 1.38 1.48 -1.39 | 0.02 -0.06 -0.01 | 0.01 0.12", "Si1 | -2.74 0.02 2.75 | -0.03 0.03 0.03 | -0.01 0.03", "Si2 | 2.75 0.02 -2.75 | 0.03 0.03 -0.03 | -0.01 0.03", "Ge5 | -4.15 1.41 4.15 | -0.03 0.00 0.02 | -0.01 0.01", "Ge6 | 4.15 1.41 -4.15 | 0.03 0.00 -0.02 | -0.01 0.01"]}, "curves_in_HSE06": {"columns": "x | Q in u½Å | the cell's energy in eV above its own minimum, of Fe_Si(0) | of Fe_Si(-1). Brackets mark a point that the curve leaves out, as one charge's electrons are changing their state there or before it, and a dash one that wasn't obtained.", "points": ["-7.42 | -9.31 | 2.586 | (3.602)", "-5.45 | -6.84 | 1.396 | 2.166", "-3.63 | -4.55 | 0.610 | 1.131", "-1.89 | -2.37 | 0.159 | 0.443", "0.00 | 0.00 | 0.000 | 0.053", "0.25 | 0.31 | 0.002 | 0.030", "0.50 | 0.63 | 0.010 | 0.013", "0.75 | 0.94 | 0.022 | 0.003", "1.00 | 1.25 | 0.038 | 0.000", "2.61 | 3.27 | (0.185) | 0.141", "4.32 | 5.42 | – | 0.601", "6.07 | 7.61 | – | 1.397", "7.93 | 9.95 | – | 2.592"]}, "host_crystal": {"primitive_cell_Å": ["2.7734 -2.7734 0.0000", "-2.7734 0.0000 -2.7734", "2.7734 2.7734 0.0000"], "supercell_matrix": [[3, 6, 3], [3, 0, 3], [3, 0, -3]], "nearest_image_Å": 16.6, "means_over_directions_in_HSE06": {"optical_permittivity": 12.37, "static_permittivity": 12.4}, "masses_of_one_band_and_valley_in_HSE06": {"electron": {"density_of_states": 0.33, "harmonic_mean": 0.26}, "hole": {"density_of_states": 0.46, "harmonic_mean": 0.16}}}, "notes_on_the_results": {"notes_with_values_in_HSE06_unless_they_name_another_method": ["In the search for starts Fe_Si(0) had another spin within 0.1 eV, so its spin is undecided.", "In r²SCAN the range of the hole's barrier includes an extension from a point at which two orbitals seem to mix, which tends to be too high.", "In r²SCAN part of the carrier's orbital lies far from the defect's middle, so its values may depend on the cell's size."]}, "run_times": ["HSE06 relaxation and search for lower electronic states in our DFT code, 3 runs (216 atoms): 80 to 159 s each on one H200.", "HSE06 in our DFT code: both charges' relaxations, the points of both curves, and the searches for lower electronic states (216 atoms): 1,021 s on one H200.", "HSE06 relaxation of the perfect supercell, and band edges in the primitive cell, in our DFT code (216 atoms): 18 s on one H200.", "HSE06 electron–phonon couplings with the band edges in our DFT code (216 atoms): 513 s on one H200.", "DD-r²SCAN in our DFT code: both charges' relaxations, the points of both curves, and the searches for lower electronic states (216 atoms): 1,410 s on one H200.", "DD-r²SCAN relaxation of the perfect supercell, and band edges in the primitive cell, in our DFT code (216 atoms): 23 s on one H200.", "HISS in our DFT code: both charges' relaxations, the points of both curves, and the searches for lower electronic states (216 atoms): 919 s on one H200.", "HISS relaxation of the perfect supercell, and band edges in the primitive cell, in our DFT code (216 atoms): 36 s on one H200.", "r²SCAN in our DFT code: both charges' relaxations, the points of both curves, and the searches for lower electronic states (216 atoms): 4,578 s on 32 vCPUs (AMD EPYC).", "r²SCAN relaxation of the perfect supercell, and band edges in the primitive cell, in our DFT code (216 atoms): 63 s on 32 vCPUs (AMD EPYC)."]}